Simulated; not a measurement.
{"series": "β-Hydride elimination from Et in TiEt3Z, in the gas", "what_changes": "the ligand Z, which stays", "about": "These values are gathered from the members' own records, and the series may have further members that aren't given here. A pair of members is compared in the methods that have both. The methods disagree on it if two put it in opposite orders, each by more than any stated margin, and it's otherwise too close to tell if one is within that margin. Signs are counted likewise. A percentage is null where the mean size is within the margin. Agreement between methods doesn't show that they're right.", "quantities": [{"quantity": "the reaction's enthalpy at 298 K, in kJ/mol", "methods_and_checks": ["Single points, in Gaussian bases, on PBE0-D3(BJ) structures, with shared vibrational and spin–orbit terms. CCSD(T) is in a triple-zeta basis, with MP2's correction to quadruple zeta. A member may never have been made. The check that follows covers only the members that are marked as within it. On 16 measured enthalpies of reductive elimination (of H2, CH4, SiH4 or a halogen, mostly from groups 13 and 14), ωB97M-V is off by a mean of 11 kJ/mol (3.7%), and passes the marks that were set beforehand."], "members": [{"member": "TiCpEt3 (Z = Cp)", "ωB97M-V": 120.4, "PBE0-D3(BJ)": 130.9, "r²SCAN-D4": 123.0, "ωB97M(2)": 116.2, "CCSD(T)": 115.3}, {"member": "Ti(MeCp)Et3 (Z = MeCp, methylcyclopentadienyl)", "ωB97M-V": 119.7, "PBE0-D3(BJ)": 130.5, "r²SCAN-D4": 122.2, "ωB97M(2)": 115.9, "CCSD(T)": 115.1}, {"member": "Ti(C5Me5)Et3 (Z = C5Me5, pentamethylcyclopentadienyl)", "ωB97M-V": 107.3, "PBE0-D3(BJ)": 116.4, "r²SCAN-D4": 107.2, "ωB97M(2)": 98.6}, {"member": "TiEt4 (Z = Et)", "ωB97M-V": 130.2, "PBE0-D3(BJ)": 147.3, "r²SCAN-D4": 141.7, "ωB97M(2)": 135.0, "CCSD(T)": 132.0}], "agreement": {"margin": 4.0, "all methods": {"on_each_member's_sign": {"agree": 4, "disagree": 0}, "on_each_pair's_order": {"agree": 5, "disagree": 0, "too_close_to_tell": 1}}, "PBE0-D3(BJ) against ωB97M-V": {"on_each_member's_sign": {"agree": 4, "disagree": 0}, "on_each_pair's_order": {"agree": 5, "disagree": 0, "too_close_to_tell": 1}, "mean_difference": 11.9, "mean_absolute_difference_as_percent_of_the_mean_size": 9.9, "mean_absolute_difference_in_changes_between_members_as_percent_of_their_mean_size": 35.0}, "r²SCAN-D4 against ωB97M-V": {"on_each_member's_sign": {"agree": 4, "disagree": 0}, "on_each_pair's_order": {"agree": 5, "disagree": 0, "too_close_to_tell": 1}, "mean_difference": 4.12, "mean_absolute_difference_as_percent_of_the_mean_size": 3.5, "mean_absolute_difference_in_changes_between_members_as_percent_of_their_mean_size": 50.3}, "ωB97M(2) against ωB97M-V": {"on_each_member's_sign": {"agree": 4, "disagree": 0}, "on_each_pair's_order": {"agree": 5, "disagree": 0, "too_close_to_tell": 1}, "mean_difference": -2.97, "mean_absolute_difference_as_percent_of_the_mean_size": 4.5, "mean_absolute_difference_in_changes_between_members_as_percent_of_their_mean_size": 58.9}, "CCSD(T) against ωB97M-V": {"on_each_member's_sign": {"agree": 3, "disagree": 0}, "on_each_pair's_order": {"agree": 2, "disagree": 0, "too_close_to_tell": 1}, "mean_difference": -2.63, "mean_absolute_difference_as_percent_of_the_mean_size": 3.1, "mean_absolute_difference_in_changes_between_members_as_percent_of_their_mean_size": 65.7}}}, {"quantity": "the saddle point's enthalpy over the separate reactants at 298 K, in kJ/mol", "methods_and_checks": ["Single points, in Gaussian bases, on PBE0-D3(BJ) structures, with shared vibrational and spin–orbit terms. CCSD(T) is in a triple-zeta basis, with MP2's correction to quadruple zeta. A member may never have been made. The check that follows covers only the members that are marked as within it. A check on 9 measured activation energies (of β-hydride elimination from alkyls of B, Al and Ga, and of the decay of SiH4, Si2H6 and GeH4) missed its marks, as only 5 gave a saddle in PBE0. With ωB97M-V added for such saddles, 9 of the same cases give one, and ωB97M-V is off by a mean of 10 kJ/mol (6.3%), and most on Si2H6, whose saddle lies under its products. Its changes between like molecules are 83% off, and too few are clear for a verdict."], "members": [{"member": "TiCpEt3 (Z = Cp)", "ωB97M-V": 126.8, "PBE0-D3(BJ)": 140.5, "r²SCAN-D4": 134.6, "ωB97M(2)": 126.0, "CCSD(T)": 123.9}, {"member": "Ti(MeCp)Et3 (Z = MeCp, methylcyclopentadienyl)", "ωB97M-V": 127.7, "PBE0-D3(BJ)": 141.5, "r²SCAN-D4": 136.6, "ωB97M(2)": 128.1, "CCSD(T)": 125.8}, {"member": "Ti(C5Me5)Et3 (Z = C5Me5, pentamethylcyclopentadienyl)", "ωB97M-V": 133.0, "PBE0-D3(BJ)": 145.2, "r²SCAN-D4": 138.3, "ωB97M(2)": 132.1}], "agreement": {"margin": 4.0, "all methods": {"on_each_member's_sign": {"agree": 3, "disagree": 0}, "on_each_pair's_order": {"agree": 0, "disagree": 0, "too_close_to_tell": 3}}, "PBE0-D3(BJ) against ωB97M-V": {"on_each_member's_sign": {"agree": 3, "disagree": 0}, "on_each_pair's_order": {"agree": 1, "disagree": 0, "too_close_to_tell": 2}, "mean_difference": 13.2, "mean_absolute_difference_as_percent_of_the_mean_size": 10.2, "mean_absolute_difference_in_changes_between_members_as_percent_of_their_mean_size": 25.8}, "r²SCAN-D4 against ωB97M-V": {"on_each_member's_sign": {"agree": 3, "disagree": 0}, "on_each_pair's_order": {"agree": 0, "disagree": 0, "too_close_to_tell": 3}, "mean_difference": 7.33, "mean_absolute_difference_as_percent_of_the_mean_size": 5.7, "mean_absolute_difference_in_changes_between_members_as_percent_of_their_mean_size": 58.1}, "ωB97M(2) against ωB97M-V": {"on_each_member's_sign": {"agree": 3, "disagree": 0}, "on_each_pair's_order": {"agree": 1, "disagree": 0, "too_close_to_tell": 2}, "mean_difference": -0.433, "mean_absolute_difference_as_percent_of_the_mean_size": 0.5, "mean_absolute_difference_in_changes_between_members_as_percent_of_their_mean_size": 21.0}, "CCSD(T) against ωB97M-V": {"on_each_member's_sign": {"agree": 2, "disagree": 0}, "on_each_pair's_order": {"agree": 0, "disagree": 0, "too_close_to_tell": 1}, "mean_difference": -2.4, "mean_absolute_difference_as_percent_of_the_mean_size": 1.9, "mean_absolute_difference_in_changes_between_members_as_percent_of_their_mean_size": null}}}]}